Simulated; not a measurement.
{"formula": "InHfTaO6", "space_group": "P-31c", "property": "band gap", "method": {"name": "HSE06, without phonons or spin–orbit coupling, but for the values that name the coupling", "program": "dft"}, "notes": ["HSE06's band edges were sought on its k-mesh, at points where the ground state's bands lie at or near their edges, and where its own levels pointed to a narrower gap. So a place that symmetry doesn't fix is usually taken from those bands, and is only rough.", "The change that spin–orbit coupling makes to the gap is from HSE06 made self-consistent with it.", "Coordinates of k are in the reciprocal axes of the conventional cell."], "values": {"band_gap_eV": 4.63, "gap_type": "indirect", "valence_top_at": "Γ", "conduction_bottom_at": "near k = (0.33, 0.33, 0.49)", "least_direct_gap_eV": 4.8, "least_direct_gap_at": "near k = (0.66, −0.33, 0.41)", "band_gap_with_spin_orbit_eV": 4.63, "least_direct_gap_with_spin_orbit_eV": 4.8}, "structure": {"cell": {"a": 5.307, "c": 9.105}, "sites": [["In", "2b", 0, 0, 0], ["Hf", "2c", "1/3", "2/3", 0.25], ["Ta", "2d", "2/3", "1/3", 0.25], ["O", "12i", 0.013, 0.3541, 0.6331]], "relaxed_in": "r²SCAN", "starting_structure": "a calculated one from the Alexandria database"}, "ground_state": {"method": "r²SCAN", "program": "dft", "energy_above_hull_meV_per_atom": 98, "band_gap_eV": 3.6, "band_gap_with_spin_orbit_eV": 3.6, "magnetic_order": "none"}, "notes_on_the_results": {"on_the_method": {"known_error": "In our tests on 35 oxides of early transition metals to which it gave over 4 eV, HSE06's gap was always wider than the measured one, mostly an edge of absorption, by 1.0 eV on average."}}, "run_times": {"this_property": ["HSE06 single point with band energies (18 atoms, 32 k-points, bands at 2 k-points): 23 s on 16 vCPUs (AMD EPYC).", "HSE06+SOC single point with band energies (18 atoms, 32 k-points, bands at 2 k-points): 94 s on 32 vCPUs (AMD EPYC).", "Together these used 56 vCPU-minutes."]}}